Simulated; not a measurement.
{"formula": "Si3As4", "space_group": "P-43m", "property": "Seebeck coefficient against doping and temperature", "of": {"carriers": "electrons"}, "method": {"name": "Boltzmann equation at a constant relaxation time, on r²SCAN's bands with spin–orbit coupling", "program": "The DFT code and BoltzTraP2 26.3.1", "known_error": "In our tests on 18 doped crystals with gaps under 1 eV in r²SCAN, it missed 76 measured coefficients by 24 μV/K in the median, and nine in ten by under 100."}, "notes": ["BoltzTraP2 interpolated the bands from 360 k-points that symmetry leaves distinct, and misses further points near the edges by about 1 meV.", "Each mass is that of one parabolic band with as many electrons and the same conductivity or Seebeck coefficient. Those are of the electrons alone, and count the undoped crystal's own among them.", "While one sign of carrier conducts, the coefficient depends on how the relaxation time changes with energy, and not on its length. The second set of values has scattering in proportion to the density of states, which in doped crystals missed measurements by more, nearly always falling short, and sometimes had the wrong sign.", "Doping only moves the Fermi level in the static crystal's bands, which is crude at 10²¹ per cm³. Phonon drag and polarons are left out, and whether the crystal can be so doped or so heated isn't calculated."], "caution": "Some of these results are doubtful; see the notes after them.", "values": {"net_doping_per_cm3": [1e+18, 1e+19, 1e+20, 1e+21], "seebeck_coefficient_microvolt_per_K": {"300 K": [-452, -260, -104, -26], "600 K": [-504, -356, -174, -55], "900 K": [-68, -328, -223, -87]}, "seebeck_coefficient_with_scattering_by_density_of_states_microvolt_per_K": {"300 K": [-384, -197, -65, -9], "600 K": [-478, -293, -123, -20], "900 K": [-343, -330, -166, -35]}, "conductivity_over_relaxation_time_1e18_per_ohm_m_s": {"300 K": [0.074, 0.73, 7.0, 55], "600 K": [0.074, 0.69, 6.7, 54], "900 K": [0.4, 0.77, 6.4, 54]}, "undoped_seebeck_coefficient_microvolt_per_K": {"600 K": -6, "900 K": 1}, "undoped_seebeck_coefficient_with_scattering_by_density_of_states_microvolt_per_K": {"600 K": -478, "900 K": -329}, "undoped_conductivity_over_relaxation_time_1e18_per_ohm_m_s": {"600 K": 0.025, "900 K": 0.39}, "undoped_carriers_of_each_sign_per_cm3": {"600 K": 2e+17, "900 K": 3.4e+18}, "fermi_level_above_the_conduction_band_bottom_eV": {"300 K": [-0.07, 0.0, 0.1, 0.4], "600 K": [-0.19, -0.07, 0.07, 0.39], "900 K": [-0.24, -0.16, 0.03, 0.38]}, "conductivity_mass_in_electron_masses": {"300 K": [0.38, 0.39, 0.41, 0.51], "600 K": [0.41, 0.41, 0.42, 0.52], "900 K": [0.43, 0.43, 0.44, 0.52]}, "seebeck_mass_in_electron_masses": {"300 K": [0.72, 0.74, 0.81, 0.86], "600 K": [0.79, 0.8, 0.82, 0.93], "900 K": [0.83, 0.83, 0.85, 1.0]}, "highest_power_factor_over_relaxation_time_1e10_W_per_m_K2_s": {"300 K": 7.6, "600 K": 21, "900 K": 41}, "doping_at_that_power_factor_per_cm3": {"300 K": 8e+19, "600 K": 2e+20, "900 K": 1e+21}, "seebeck_coefficient_at_that_power_factor_microvolt_per_K": {"300 K": -114, "600 K": -133, "900 K": -87}, "with_a_coefficient_of_at_least_100_microvolt_per_K": {"highest_power_factor_over_relaxation_time_1e10_W_per_m_K2_s": {"900 K": 39}, "doping_at_that_power_factor_per_cm3": {"900 K": 7e+20}, "seebeck_coefficient_at_that_power_factor_microvolt_per_K": {"900 K": -101}}, "gap_of_these_bands_eV": 0.67}, "structure": {"cell": {"a": 5.328}, "sites": [["Si", "3c", 0, 0.5, 0.5], ["As", "4e", 0.224, 0.224, 0.224]], "relaxed_in": "r²SCAN", "starting_structure": "a calculated one from the Materials Project"}, "ground_state": {"method": "r²SCAN", "program": "dft", "energy_above_hull_meV_per_atom": 68, "magnetic_order": "none"}, "notes_on_the_results": {"notes": ["The undoped crystal's own electrons and holes change the coefficient by 10 μV/K or more up to 10¹⁸ per cm³ at 600 K and up to 10¹⁹ at 900 K, and the second set's often at heavier doping and lower temperature too. Those values hang on the gap, and on giving electrons and holes the same relaxation time. r²SCAN usually makes a gap too narrow. HSE06 gives these bands a gap of 0.92 eV.", "The bands have a gap of 0.67 eV, against a gap of 0.68 eV without spin–orbit coupling.", "Within 0.3 eV of their bottom, the conduction bands have minima at Γ (one valley, shared by 2 bands).", "The undoped values hang on the gap, and the coefficient above all on the assumption that electrons and holes have the same relaxation time. At 900 K the two sets disagree even in its sign, so the bands alone don't settle it. At 300 K the gap is too wide for the sums to give them.", "The highest power factor is sought among the dopings of 10¹⁷ to 10²¹ per cm³ that give the coefficient the carriers' own sign, and leave the Fermi level within 0.5 eV of the gap. At 900 K it is still rising at one of those limits. At 900 K its coefficient is under 100 μV/K in size, so the carriers' own conduction of heat would leave a poor thermoelectric.", "The remaining notes are on the crystal's structure and ground state.", "At its size, the gap in r²SCAN is typically 20 to 40% too narrow, by our tests, and can be under half the real one."]}, "run_times": {"this_property": ["r²SCAN+SOC single point with band energies (7 atoms, 128 k-points, bands at 19 k-points): 29 s on 4 vCPUs (Intel Xeon).", "r²SCAN+SOC single point with band energies, 3 runs (7 atoms, 128 k-points): from 20 s (bands at 115 k-points) to 35 s (bands at 171 k-points) on 16 vCPUs (Intel Xeon), summing to 78 s.", "BoltzTraP2, band interpolation and Boltzmann transport (7 atoms, 18 bands, 360 irreducible k-points): 7 s on 4 vCPUs (AMD EPYC).", "BoltzTraP2, band interpolation and search for valleys (7 atoms, 18 bands, 360 irreducible k-points): 7 s on 4 vCPUs (AMD EPYC).", "Together these used 24 vCPU-minutes."]}}